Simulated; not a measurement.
{"formula": "CsLu7S11", "space_group": "Cmce", "property": "relaxed structure and ground state", "method": {"name": "LDA", "program": "dft", "in_general": "The crystal is relaxed with density functional theory in a plane-wave PAW code, using LDA, the local density approximation, with spin. DFT starts from a learned potential's guess (PET-MAD or PET-OMat) where that lies near the starting structure, and from the starting structure too where the guess goes far. A few collinear magnetic orders are tried wherever a moment survives, and the relaxation keeps the starting symmetry unless such an order lowers it. All this is at 0 K, for perfectly ordered crystals, without zero-point energy, spin–orbit coupling, a Hubbard U or long-range dispersion forces.", "caveats": ["Its PAW files were made for PBE, and in tests two programs' LDA formation energies typically differed by 0.01 eV per atom, and by 0.02 in oxides."]}, "values": {"volume_Å3_per_atom": 23.51, "density_g_per_cm3": 6.36, "formation_energy_eV_per_atom": -2.074, "band_gap_eV": 1.44, "least_direct_gap_eV": 1.57, "magnetic_order": "none"}, "structure": {"cell": {"a": 14.872, "b": 13.066, "c": 18.392}, "sites": [["Cs", "8f", 0, 0.0872, 0.094], ["Lu", "8c", 0.25, 0.25, 0], ["Lu", "8d", 0.3763, 0, 0], ["Lu", "8f", 0, 0.0961, 0.6748], ["Lu", "16g", 0.1269, 0.1737, 0.3275], ["Lu", "16g", 0.2433, 0.0799, 0.841], ["S", "8e", 0.25, 0.2623, 0.25], ["S", "8f", 0, 0.0751, 0.4101], ["S", "8f", 0, 0.2368, 0.2456], ["S", "16g", 0.1258, 0.1622, 0.5825], ["S", "16g", 0.1264, 0.1724, 0.917], ["S", "16g", 0.1291, 0.0019, 0.7456], ["S", "16g", 0.2458, 0.086, 0.4177]], "relaxed_in": "LDA", "starting_structure": "a measured one from the Crystallography Open Database", "before_relaxation": {"space_group": "Cmce", "cell": {"a": 15.228, "b": 13.357, "c": 18.777}, "sites": [["Cs", "8f", 0, 0.0896, 0.0911], ["Lu", "8c", 0.25, 0.25, 0], ["Lu", "8d", 0.3768, 0, 0], ["Lu", "8f", 0, 0.0969, 0.6758], ["Lu", "16g", 0.1271, 0.1743, 0.3265], ["Lu", "16g", 0.2432, 0.0795, 0.8411], ["S", "8e", 0.25, 0.2638, 0.25], ["S", "8f", 0, 0.0742, 0.4089], ["S", "8f", 0, 0.2363, 0.246], ["S", "16g", 0.1264, 0.1603, 0.5821], ["S", "16g", 0.1277, 0.1727, 0.9165], ["S", "16g", 0.1295, 0.0023, 0.7449], ["S", "16g", 0.2438, 0.0862, 0.4177]]}}, "measured": ["Measured at an unlisted temperature: a = 15.228 Å, b = 13.357 Å and c = 18.777 Å (Lin et al., Inorganic Chemistry, 2012; COD 4328906). The relaxed volume is 6.4% smaller. In the measured cell, the relaxed fractional coordinates put every atom within 0.07 Å of its measured place."], "notes_on_the_results": {"notes": ["Relaxed CsLu₇S₁₁: space group Cmce, 76 atoms in the primitive cell, 23.51 Å³ per atom, 6.36 g/cm³", "Neighbours: Cs has 11 S at 3.40 to 3.92 Å. Lu1, Lu2, Lu3, Lu4 and Lu5 have 6 S at 2.54 to 2.75 Å [LuS₆ octahedron, angles 83 to 99°]. S1 has 4 Lu (2 at 2.59 and 2 at 2.66 Å). S2 has 5 Lu (2 at 2.66, 1 at 2.73 and 2 at 2.75 Å). S3 has 3 Lu (1 at 2.54 and 2 at 2.55 Å) and 1 Cs at 3.40 Å. S4, S6 and S7 have 4 Lu at 2.59 to 2.68 Å and 1 Cs at 3.71 to 3.79 Å. S5 has 3 Lu (1 at 2.54 and 2 at 2.60 Å) and 2 Cs at 3.88 and 3.92 Å. The shortest Lu–Lu distance is 3.35 Å.", "Formation energy: −2.074 eV per atom, from bcc Cs (space group Im-3m), hcp Lu (space group P6_3/mmc) and orthorhombic S₈ (space group Fddd).", "Magnetism: no moments survive from a start with parallel spins.", "Band gap (LDA): 1.44 eV, indirect, from Γ to the zone-boundary point k = (1, 0, 0). The least direct gap is 1.57 eV, at the zone-boundary point k = (1, 0, 0). Here k is in the reciprocal axes of the conventional cell."]}, "run_times": {"this_calculation": ["The learned potential PET-MAD, first guess at the structure, which DFT may not use (76 atoms): 10 s on 4 vCPUs (Intel Xeon).", "LDA single point, 2 runs (76 atoms): 40 s (8 k-points, spin-polarised) and 49 s (32 k-points) on 16 vCPUs (AMD EPYC).", "LDA relaxation (76 atoms, 8 k-points, 5 steps): 36 s on 16 vCPUs (AMD EPYC).", "LDA single point with band energies, 2 runs (76 atoms, 8 k-points): 55 s (bands at 8 k-points) and 64 s (bands at 23 k-points) on 16 vCPUs (AMD EPYC).", "Together these used 66 vCPU-minutes."]}}